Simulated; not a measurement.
{"formula": "C18H14N2O2", "space_group": "P-1", "property": "effective masses", "method": {"name": "r²SCAN+rVV10 without spin–orbit coupling or phonons, as the bare bands' conductivity masses, averaged over each edge's carriers at 300 K", "program": "The DFT code and BoltzTraP2 26.3.1"}, "notes": ["A carrier's mass is the harmonic mean over directions.", "The distance to the next band is the least at one k-point, among the states within 0.1 eV of the edge.", "A density-of-states mass gives the effective density of states at 300 K, and can lie under the conductivity mass where a band isn't parabolic.", "Coordinates of k are in the reciprocal axes of the conventional cell.", "The remaining notes are on the crystal's structure and ground state.", "In a crystal of molecules, the gap in r²SCAN+rVV10 was typically 35 to 45% narrower than by G₀W₀ in our tests."], "structure": {"cell": {"a": 5.425, "b": 8.504, "c": 14.934, "alpha": 84.85, "beta": 86.51, "gamma": 74.69}, "sites": [["C", "2i", 0.0318, 0.3809, 0.3884], ["C", "2i", 0.0547, 0.8609, 0.2786], ["C", "2i", 0.0649, 0.1118, 0.3415], ["C", "2i", 0.07, 0.1812, 0.0871], ["C", "2i", 0.109, 0.6808, 0.1632], ["C", "2i", 0.1545, 0.2525, 0.3372], ["C", "2i", 0.1427, 0.9017, 0.6006], ["C", "2i", 0.1701, 0.1808, 0.013], ["C", "2i", 0.1628, 0.0839, 0.7902], ["C", "2i", 0.1795, 0.6296, 0.5559], ["C", "2i", 0.224, 0.713, 0.2381], ["C", "2i", 0.2188, 0.5471, 0.1146], ["C", "2i", 0.2281, 0.0565, 0.5935], ["C", "2i", 0.2639, 0.7711, 0.5504], ["C", "2i", 0.2921, 0.1907, 0.924], ["C", "2i", 0.4552, 0.613, 0.2656], ["C", "2i", 0.4518, 0.4451, 0.1433], ["C", "2i", 0.4299, 0.5227, 0.7828], ["H", "2i", -0.0199, 0.1828, 0.1526], ["H", "2i", 0.0989, 0.4907, 0.3839], ["H", "2i", 0.1288, 0.5211, 0.057], ["H", "2i", 0.2308, 0.1053, 0.5233], ["H", "2i", 0.2745, 0.5292, 0.5158], ["H", "2i", 0.3195, 0.2593, 0.2937], ["H", "2i", 0.2502, 0.6037, 0.7611], ["H", "2i", 0.3291, 0.9955, 0.2474], ["H", "2i", 0.3683, 0.2986, 0.9156], ["H", "2i", 0.4209, 0.0341, 0.6188], ["H", "2i", 0.4248, 0.7813, 0.5055], ["H", "2i", 0.4524, 0.083, 0.9151], ["H", "2i", 0.4606, 0.6626, 0.8923], ["H", "2i", 0.4548, 0.362, 0.6762], ["O", "2i", 0.0557, 0.1876, 0.6383], ["O", "2i", 0.3426, 0.9617, 0.7893], ["N", "2i", 0.1203, 0.1981, 0.8519], ["N", "2i", 0.185, 0.9817, 0.2913]], "relaxed_in": "r²SCAN+rVV10", "starting_structure": "a measured one from the Crystallography Open Database"}, "values": {"electron_mass_mₑ": 7.8, "electron_masses_by_direction_mₑ": {"at 16° from a": 4.7, "at 12° from c": 6.9, "at 3° from the normal to the ac plane": 44}, "electron_density_of_states_mass_mₑ": 6.8, "effective_density_of_conduction_states_at_300_K_per_cm3": 4.4e+20, "conduction_bottom_at": "near k = (0.5, 0.28, −0.08)", "distance_to_the_next_conduction_band_eV": 0.0, "hole_mass_mₑ": 10, "hole_masses_by_direction_mₑ": {"at 11° from a": 5.0, "at 25° from [1−10]": 18, "at 9° from [01−1]": 26}, "hole_density_of_states_mass_mₑ": 6.5, "effective_density_of_valence_states_at_300_K_per_cm3": 4.2e+20, "valence_top_at": "zone-boundary point k = (0, 0, 0.5)", "distance_to_the_next_valence_band_eV": 0.04}, "ground_state": {"method": "r²SCAN+rVV10", "program": "dft", "energy_above_hull_meV_per_atom": 267, "magnetic_order": "none"}, "notes_on_the_results": {"notes": ["The remaining notes are on the crystal's structure and ground state.", "Its volume ends 6% smaller than in the measured structure from which it began. The calculation leaves out thermal and zero-point expansion."], "on_the_method": {"known_error": "We have no test on crystals of molecules or on bands as narrow as its electrons' and holes', whose masses depend strongly on the functional, and whose real carriers often hop as small polarons."}}, "run_times": {"this_property": ["r²SCAN+rVV10 single point with band energies, 6 runs (72 atoms, 18 k-points): from 12 s (bands at 1 k-point) to 2.5 min (bands at 320 k-points) on 16 vCPUs (Intel Xeon), summing to 7.8 min.", "BoltzTraP2, band interpolation and Boltzmann transport (72 atoms, 4 bands, 298 irreducible k-points): 4 s on 4 vCPUs (AMD EPYC).", "Together these used 2.1 vCPU-hours."]}}